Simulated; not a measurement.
{"formula": "CaSb2F12", "space_group": "C2", "property": "one free layer's structure and bands, and the energy to peel it off the crystal", "method": {"name": "r²SCAN+rVV10, with HSE06 for the gap that is marked so", "program": "dft", "known_error": "In our tests its exfoliation energies lay within the wide scatter of measurements for three crystals and 35% under the one measurement for a fourth, the gaps of 11 monolayers were on average a fifth narrower than tunnelling spectra give on a substrate (which itself narrows them), and the ionisation energies of three dichalcogenides were within 0.15 eV of the usual values on a substrate, so that with the narrow gaps their affinities came out 0.4 to 0.6 eV too large, while wide-gap BN's ionisation energy was 1.5 eV too small. Those tests were all without HSE06."}, "notes": ["The layer's other figures leave out spin–orbit coupling.", "The shortest contact between the crystal's layers is F–F.", "The layer was relaxed with about 14 Å of vacuum between its images, keeping its symmetry, and wasn't tested for distortions or unstable vibrations. Its cell is converged to about 0.3% by its stress, with any steps made between relaxations in fixed cells.", "The space group and the ground state are the bulk crystal's, as are the sizes of the errors in the later notes, though their warnings about the method hold for the layer too.", "The remaining notes are on the crystal's structure and ground state.", "The gap of a halide in r²SCAN+rVV10 is typically 25 to 35% too narrow, by our tests."], "caution": "The crystal's structure or ground state is in some doubt; see the notes after the results.", "structure": {"free_layer": {"layer_group_in_its_standard_setting": "p312", "cell": {"a": 5.087, "b": 5.087, "gamma": 120.0}, "columns": ["element", "x", "y", "height_Å"], "atoms": [["Ca", 0.6667, 0.3333, 0.0], ["Sb", 0.0, 0.0, -2.608], ["Sb", 0.0, 0.0, 2.608], ["F", 0.3171, 0.3139, -3.534], ["F", 0.6861, 0.0032, -3.534], ["F", 0.9968, 0.6829, -3.534], ["F", 0.0019, 0.2936, -1.345], ["F", 0.2917, 0.9981, -1.345], ["F", 0.7064, 0.7083, -1.345], ["F", 0.0019, 0.7083, 1.345], ["F", 0.2917, 0.2936, 1.345], ["F", 0.7064, 0.9981, 1.345], ["F", 0.3171, 0.0032, 3.534], ["F", 0.6861, 0.6829, 3.534], ["F", 0.9968, 0.3139, 3.534]], "relaxed_in": "r²SCAN+rVV10"}, "bulk_crystal": {"cell": {"a": 5.096, "b": 8.771, "c": 9.594, "beta": 100.69}, "sites": [["Ca", "2a", 0, 0, 0], ["Sb", "4c", 0.0962, 0.6661, 0.2765], ["F", "4c", 0.0956, 0.5188, 0.8573], ["F", "4c", 0.0995, 0.8121, 0.8574], ["F", "4c", 0.1589, 0.1678, 0.8576], ["F", "4c", 0.1881, 0.6643, 0.6269], ["F", "4c", 0.21, 0.0076, 0.6267], ["F", "4c", 0.2154, 0.3262, 0.6263]], "relaxed_in": "r²SCAN+rVV10", "starting_structure": "a guess, made by putting other elements into another crystal's structure, and relaxing or resizing it with learned potentials"}}, "values": {"exfoliation_energy_meV_per_Å2": 13.7, "exfoliation_energy_meV_per_atom": 20, "layer_band_gap_eV": 5.95, "layer_gap_is_direct": null, "layer_least_direct_gap_eV": 6.02, "layer_least_direct_gap_at": "Γ", "layer_band_gap_hse06_eV": 7.48, "layer_band_gap_with_spin_orbit_eV": 5.95, "layer_ionisation_energy_eV": 11.21, "layer_electron_affinity_eV": 5.26, "layer_magnetic_order": "none", "layer_thickness_between_outermost_nuclei_Å": 7.07, "layer_strain_when_freed_percent": {"least": -0.2, "greatest": 0.4}, "layer_spacing_in_the_crystal_Å": 9.43, "shortest_contact_between_layers_Å": 2.81}, "ground_state": {"method": "r²SCAN+rVV10", "program": "dft", "energy_above_hull_meV_per_atom": 7, "magnetic_order": "none"}, "notes_on_the_results": {"notes": ["The layer's gap comes out indirect, with its valence top at a point near K and its conduction bottom at Γ, but by under 0.1 eV, too little for the method to settle.", "In HSE06, by the DFT code, at the same positions and without spin–orbit coupling, the layer's gap is 7.48 eV, direct or nearly so. The crystal's gap in HSE06 is 7.25 eV.", "In the DFT code's r²SCAN+rVV10, the layer's gap is 5.95 eV with spin–orbit coupling and 5.95 eV without.", "The remaining notes are on the crystal's structure and ground state.", "The crystal's relaxation began in space group P1 with 15 atoms in the primitive cell, and ended within 0.03 Å of the higher symmetry of space group C2.", "The crystal lies 7 meV per atom above another structure of this formula, one built by analogy with a form of MnSb₂F₁₂, in space group P-1."]}, "run_times": {"this_property": ["r²SCAN+rVV10 single point, 7 runs (15 atoms, 75 k-points): 8 to 11 s each on 16 vCPUs (AMD EPYC), summing to 66 s.", "r²SCAN+rVV10 single point, 3 runs (15 atoms, cell with vacuum): from 10 s (16 k-points) to 19 s (25 k-points) on 4 vCPUs (AMD EPYC), summing to 42 s.", "r²SCAN+rVV10 relaxation in a fixed cell, 4 runs (15 atoms, 25 k-points, cell with vacuum): from 10 s (5 steps) to 13 s (6 steps) on 16 vCPUs (AMD EPYC), summing to 47 s.", "r²SCAN+rVV10 single point with band energies, 4 runs (15 atoms, 25 k-points, bands at 21 k-points, cell with vacuum): 9 to 12 s each on 16 vCPUs (AMD EPYC), summing to 42 s.", "r²SCAN+rVV10 single point with band energies, 2 runs (15 atoms, 25 k-points, bands at 15 k-points, cell with vacuum): 33 s each on 4 vCPUs (AMD EPYC).", "HSE06 single point with band energies, 2 runs (15 atoms, bands at 2 k-points): 32 s (32 k-points) and 39 s (16 k-points, cell with vacuum) on 16 vCPUs (AMD EPYC).", "r²SCAN+rVV10+SOC single point with band energies (15 atoms, 16 k-points, bands at 10 k-points, cell with vacuum): 22 s on 16 vCPUs (Intel Xeon).", "Together these used 73 vCPU-minutes."]}}